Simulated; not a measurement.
{"formula": "RbHgTlTe", "space_group": "F-43m", "property": "effective masses", "method": {"name": "r²SCAN+rVV10 without spin–orbit coupling or phonons, as the bare bands' conductivity masses, averaged over each edge's carriers at 300 K", "program": "The DFT code and BoltzTraP2 26.3.1", "known_error": "Without spin–orbit coupling, masses in compounds of Tl, Pb, Bi, Po or At can be far off, and in our tests on two lead chalcogenides were about four times the measured ones or more."}, "notes": ["The distance to the next band is the least at one k-point, among the states within 0.1 eV of the edge.", "Spin–orbit coupling on its heavy atoms can change the masses markedly.", "The remaining notes are on the crystal's structure and ground state.", "The gap in r²SCAN+rVV10 is typically 20 to 30% too narrow, by our tests.", "With spin–orbit coupling a gap in r²SCAN+rVV10 is usually too narrow, so it needn't be nearer the real one than the gap without."], "structure": {"cell": {"a": 8.21}, "sites": [["Rb", "4a", 0, 0, 0], ["Hg", "4c", 0.25, 0.25, 0.25], ["Tl", "4b", 0.5, 0.5, 0.5], ["Te", "4d", 0.75, 0.75, 0.75]], "relaxed_in": "r²SCAN+rVV10", "starting_structure": "a calculated one from the Alexandria database"}, "values": {"electron_mass_mₑ": 0.45, "electron_density_of_states_mass_mₑ": 4.9, "effective_density_of_conduction_states_at_300_K_per_cm3": 2.8e+20, "conduction_bottom_at": "W", "distance_to_the_next_conduction_band_eV": 0.26, "hole_mass_mₑ": 1.2, "hole_density_of_states_mass_mₑ": 4.3, "effective_density_of_valence_states_at_300_K_per_cm3": 2.2e+20, "valence_top_at": "W", "distance_to_the_next_valence_band_eV": 0.76}, "ground_state": {"method": "r²SCAN+rVV10", "program": "dft", "energy_above_hull_meV_per_atom": 51, "magnetic_order": "none"}, "run_times": {"this_property": ["r²SCAN+rVV10 single point with band energies, 5 runs (4 atoms, 4×4×4 k-mesh): from 3 s (bands at 1 k-point) to 19 s (bands at 253 k-points) on 4 vCPUs, summing to 52 s.", "r²SCAN+rVV10 single point with band energies, 2 runs (4 atoms, 4×4×4 k-mesh, bands at 320 k-points): 5 to 15 s each on 16 vCPUs.", "BoltzTraP2, band interpolation and Boltzmann transport (4 atoms, 3 bands, 620 irreducible k-points): 18 s on 4 vCPUs (AMD EPYC).", "Together these used 10 vCPU-minutes."]}}